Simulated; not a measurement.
{"material": "amorphous Ta₂O₅ on monolayer MoSe₂", "family": "amorphous insulators on monolayer channels", "design": {"channel": "MoSe2", "host": "Ta", "guest": null, "share": 0.5, "nitrogen": 0}, "what": "one periodic stack of amorphous Ta₂O₅ and monolayer MoSe₂, with two interfaces", "formula": "Mo12Ta34H8O89Se24", "method": "A stack is periodic, with one perfect trigonal prismatic sheet of 12 formula units between the two faces of a film of the insulator. The film was melted and quenched alone by the learned potential PET-MAD, with every mass set to 25 u, and four hydrogens on each face, which extra anions balance (two H₂O in an oxide). Restraints kept it within 21 Å, the anions apart, and each hydrogen on an anion near its face. That potential, with D3's dispersion, laid the sheet on the film and set the stack's height. Then r²SCAN+rVV10 relaxed its atoms for up to about eight steps at Γ, and r²SCAN at one other k-point lined up the sheet and the film's middle by the potentials at their atoms. The insulator's edges are medians over 6 cells of the glass alone, which PET-MAD quenched and r²SCAN relaxed. They are from PBE0 with 1/ε∞ of exact exchange, in one snapshot of PET-MAD's zero-point and 300 K vibrations. The sheet is cut from the 2H crystal, as r²SCAN+rVV10 relaxes that. Its edges are the free sheet's in HSE06, each moved as spin–orbit coupling moves r²SCAN's. The code is our DFT code, but for the crystal, the spin–orbit shifts and the glass's ε∞, which are VASP's.", "check_against_measurements": {"summary": "This method failed its check, against 20 barriers for holes by photoemission on MoS₂ and WS₂ of one or more layers. A change of insulator was 1.31 eV off (root mean square), where 0.5 was allowed and predicting no change gives 1.28. The values were 1.0 eV off, and the worst, one each of TiO₂ and ZnO, 2.5 eV. Three changes of channel on silica were 0.95 eV off, against 0.57. Six conduction edges by internal photoemission were from 0.4 eV too low to 1.4 eV too high. These figures are from before hydrogen was tethered to the anions in the melt. The channel's gap, which the barrier for electrons subtracts, is unchecked, as are the density, the permittivity and the bonds.", "properties": {}}, "caveats": ["The barriers rest on the dipoles of the film's faces, which the potential and the assumed amount of hydrogen set, and the standard errors leave that out. The potential feels no long-range field, and nothing keeps a film unpolarised. So a stack's barriers are for the film's middle, between faces whose own can differ by 2 eV. An insulator that is grown on a sheet may meet it quite differently, and its screening of the sheet's gap isn't included.", "A stack has a gap if r²SCAN gives it over 0.3 eV at its one k-point. The others are averaged in, and the mean is unsound if they are the majority.", "By our own rule, a cell is partly crystallised if its cations' strongest Bragg peak is over half a perfect crystal's. Glassy ones have 0.15 to 0.4 of it, and some lie between.", "The hybrid's gaps of these glasses can miss those of real films by about 2 eV either way. Silica's is 9.9 eV against a measured 8.9 (Afanas'ev and Stesmans, 2000).", "The quick quench leaves defects in some films, such as molecules of water, or silicon with under four anions."], "this_stack": {"electron_barrier_ev": 1.096, "hole_barrier_ev": 2.785, "r2scan_gap_at_one_k_point_ev": 2.004}, "mean_of_all_stacks": {"electron_barrier_ev": 0.66, "hole_barrier_ev": 3.221, "percent_with_a_gap": 100.0}, "partly_crystallised": false, "strongest_bragg_peak_of_the_cations": 0.368, "closest_pair_across_without_hydrogen": {"atoms": "Se–O", "angstrom": 3.1}, "hydrogens_on_no_anion": 0, "oxygens_with_two_or_more_hydrogens": 0, "quench_ps": 13.8, "structure_from_learned_potential": {"lattice_angstrom": [[11.46, 0.0, 0.0], [-5.73, 9.924, 0.0], [0.0, 0.0, 27.539]], "sites_fractional": [["Mo", 0.1765, 0.6762, 0.0624], ["Se", 0.8414, 0.342, 0.002], ["Se", 0.8411, 0.3403, 0.1211], ["Mo", 0.3418, 0.0094, 0.0624], ["Se", 0.01, 0.6764, 0.0028], ["Se", 0.0096, 0.6783, 0.1215], ["Mo", 0.1754, 0.1758, 0.0619], ["Se", 0.8419, 0.843, 0.002], ["Se", 0.8419, 0.8431, 0.1221], ["Mo", 0.3415, 0.5087, 0.0622], ["Se", 0.0088, 0.1758, 0.0017], ["Se", 0.0087, 0.176, 0.1219], ["Mo", 0.5083, 0.8425, 0.0625], ["Se", 0.1762, 0.5097, 0.0018], ["Se", 0.1744, 0.5081, 0.1221], ["Mo", 0.5081, 0.3416, 0.0625], ["Se", 0.1763, 0.0099, 0.0016], ["Se", 0.175, 0.0098, 0.1223], ["Mo", 0.6751, 0.6759, 0.0621], ["Se", 0.3424, 0.3424, 0.002], ["Se", 0.3411, 0.342, 0.1224], ["Mo", 0.8417, 0.0096, 0.062], ["Se", 0.5079, 0.6757, 0.0024], ["Se", 0.5084, 0.6755, 0.1223], ["Mo", 0.6735, 0.1744, 0.0619], ["Se", 0.3427, 0.8436, 0.0026], ["Se", 0.3417, 0.8426, 0.1227], ["Mo", 0.8423, 0.5091, 0.0623], ["Se", 0.5075, 0.1754, 0.0021], ["Se", 0.508, 0.1752, 0.1225], ["Mo", 0.0095, 0.8444, 0.0618], ["Se", 0.6754, 0.5081, 0.0028], ["Se", 0.6758, 0.5096, 0.1224], ["Mo", 0.0092, 0.3424, 0.0616], ["Se", 0.6743, 0.0086, 0.002], ["Se", 0.6751, 0.009, 0.1222], ["O", 0.0767, 0.1687, 0.342], ["O", 0.2076, 0.5297, 0.7848], ["O", 0.9006, 0.1227, 0.4422], ["Ta", 0.3334, 0.3425, 0.4691], ["O", 0.2264, 0.6791, 0.3606], ["O", 0.2616, 0.7294, 0.892], ["O", 0.9157, 0.2874, 0.2498], ["O", 0.7723, 0.7333, 0.4511], ["Ta", 0.6721, 0.3573, 0.4849], ["Ta", 0.9195, 0.7149, 0.4695], ["Ta", 0.3805, 0.5658, 0.7756], ["O", 0.6115, 0.9017, 0.7103], ["O", 0.7096, 0.8308, 0.8358], ["Ta", 0.0387, 0.4782, 0.2646], ["Ta", 0.9799, 0.2257, 0.5114], ["Ta", 0.9741, 0.1529, 0.7438], ["O", 0.4579, 0.8006, 0.4236], ["O", 0.0258, 0.3083, 0.5743], ["O", 0.5845, 0.4025, 0.7918], ["O", 0.905, 0.0194, 0.2786], ["O", 0.9711, 0.9441, 0.8519], ["O", 0.5351, 0.8555, 0.6136], ["O", 0.3794, 0.5244, 0.4504], ["O", 0.3663, 0.1372, 0.8031], ["O", 0.8206, 0.1702, 0.3462], ["O", 0.2199, 0.0023, 0.6757], ["Ta", 0.093, 0.3957, 0.6349], ["O", 0.9911, 0.0227, 0.7061], ["O", 0.4576, 0.0365, 0.7186], ["Ta", 0.4348, 0.3162, 0.8346], ["O", 0.8517, 0.7348, 0.728], ["Ta", 0.194, 0.9865, 0.439], ["O", 0.1317, 0.9772, 0.3758], ["O", 0.1129, 0.3771, 0.3031], ["Ta", 0.5692, 0.1204, 0.5577], ["O", 0.8543, 0.4917, 0.7443], ["O", 0.2162, 0.845, 0.6042], ["O", 0.9975, 0.9381, 0.4575], ["Ta", 0.4916, 0.9184, 0.669], ["O", 0.3625, 0.9897, 0.4275], ["O", 0.6851, 0.9045, 0.4811], ["O", 0.5223, 0.3754, 0.4757], ["O", 0.3455, 0.5346, 0.354], ["O", 0.9547, 0.6532, 0.4076], ["O", 0.9619, 0.3167, 0.7687], ["O", 0.7065, 0.074, 0.563], ["O", 0.2182, 0.6007, 0.2447], ["O", 0.3928, 0.4555, 0.8243], ["O", 0.0128, 0.5335, 0.8994], ["Ta", 0.3864, 0.5415, 0.581], ["Ta", 0.0296, 0.4968, 0.7566], ["O", 0.9399, 0.7774, 0.5374], ["O", 0.0646, 0.6425, 0.8034], ["O", 0.256, 0.3799, 0.6349], ["O", 0.8228, 0.5352, 0.4924], ["O", 0.1454, 0.9553, 0.7623], ["Ta", 0.5039, 0.9706, 0.4516], ["Ta", 0.3277, 0.08, 0.7338], ["O", 0.4835, 0.9272, 0.5204], ["O", 0.9503, 0.8497, 0.6362], ["O", 0.9431, 0.0551, 0.5332], ["O", 0.3905, 0.2388, 0.6281], ["Ta", 0.8358, 0.9274, 0.4374], ["Ta", 0.1491, 0.0399, 0.8297], ["O", 0.5136, 0.5411, 0.6227], ["O", 0.6636, 0.3101, 0.5544], ["O", 0.7563, 0.849, 0.578], ["Ta", 0.9438, 0.1888, 0.301], ["Ta", 0.6484, 0.8351, 0.7717], ["O", 0.7276, 0.3339, 0.4211], ["O", 0.2566, 0.1953, 0.8674], ["O", 0.0025, 0.2553, 0.6802], ["O", 0.363, 0.2526, 0.721], ["O", 0.1423, 0.3042, 0.4809], ["O", 0.8104, 0.0226, 0.7684], ["O", 0.3269, 0.7692, 0.6809], ["O", 0.867, 0.2912, 0.4854], ["O", 0.949, 0.7245, 0.8944], ["O", 0.465, 0.7596, 0.7888], ["O", 0.6774, 0.6539, 0.9082], ["Ta", 0.097, 0.7084, 0.8666], ["O", 0.3399, 0.3122, 0.2933], ["Ta", 0.1592, 0.6883, 0.6416], ["O", 0.4872, 0.6881, 0.5404], ["O", 0.0209, 0.5195, 0.6173], ["O", 0.4915, 0.0594, 0.6239], ["O", 0.6493, 0.0653, 0.4105], ["Ta", 0.0122, 0.8666, 0.7008], ["Ta", 0.2902, 0.0496, 0.605], ["O", 0.1134, 0.5216, 0.6964], ["Ta", 0.0548, 0.5752, 0.3858], ["Ta", 0.4233, 0.3875, 0.6681], ["O", 0.0694, 0.7324, 0.689], ["O", 0.1578, 0.0378, 0.2775], ["Ta", 0.7231, 0.5453, 0.7494], ["Ta", 0.8203, 0.7587, 0.8622], ["O", 0.5326, 0.3563, 0.8926], ["Ta", 0.8207, 0.2342, 0.4152], ["O", 0.9783, 0.3858, 0.3899], ["O", 0.1371, 0.046, 0.582], ["O", 0.9435, 0.7841, 0.3055], ["O", 0.1035, 0.1624, 0.7869], ["Ta", 0.9456, 0.9129, 0.5734], ["O", 0.6058, 0.4646, 0.6959], ["Ta", 0.2547, 0.3431, 0.3395], ["O", 0.6073, 0.6591, 0.7574], ["O", 0.9858, 0.5426, 0.3167], ["O", 0.5819, 0.1555, 0.485], ["Ta", 0.0127, 0.9638, 0.3211], ["O", 0.2572, 0.5862, 0.6077], ["O", 0.1225, 0.8188, 0.4703], ["O", 0.3458, 0.4029, 0.5384], ["O", 0.2576, 0.1457, 0.4745], ["O", 0.8556, 0.9228, 0.372], ["O", 0.3104, 0.3058, 0.4001], ["O", 0.7912, 0.6395, 0.8143], ["O", 0.9549, 0.5237, 0.2147], ["Ta", 0.6237, 0.8758, 0.5487], ["O", 0.37, 0.4867, 0.7168], ["Ta", 0.3279, 0.6236, 0.4097], ["O", 0.1804, 0.9028, 0.8557], ["O", 0.3833, 0.0844, 0.547], ["O", 0.1622, 0.5712, 0.4413], ["H", 0.2345, 0.13, 0.2773], ["H", 0.2923, 0.6166, 0.2656], ["H", 0.94, 0.6984, 0.3055], ["H", 0.8845, 0.4642, 0.1928], ["H", 0.9214, 0.4898, 0.9107], ["H", 0.6006, 0.6667, 0.909], ["H", 0.255, 0.6576, 0.9122], ["H", 0.5987, 0.4486, 0.9015]]}, "structure_after_r2scan": {"lattice_angstrom": [[11.46, 0.0, 0.0], [-5.73, 9.924, 0.0], [0.0, 0.0, 27.539]], "sites_fractional": [["Mo", 0.2092, 0.6875, 0.0616], ["Se", 0.8737, 0.3527, 0.0009], ["Se", 0.8744, 0.3512, 0.1209], ["Mo", 0.3742, 0.0203, 0.0616], ["Se", 0.0436, 0.688, 0.0013], ["Se", 0.0432, 0.6895, 0.1215], ["Mo", 0.208, 0.1867, 0.0612], ["Se", 0.8739, 0.8533, 0.0007], ["Se", 0.8753, 0.8541, 0.1216], ["Mo", 0.3737, 0.5191, 0.0618], ["Se", 0.0414, 0.1861, 0.0005], ["Se", 0.0415, 0.1868, 0.1215], ["Mo", 0.5415, 0.8546, 0.0621], ["Se", 0.2086, 0.5205, 0.001], ["Se", 0.2064, 0.5189, 0.1217], ["Mo", 0.5416, 0.3533, 0.0617], ["Se", 0.2085, 0.0207, 0.0005], ["Se", 0.2073, 0.0203, 0.1217], ["Mo", 0.7085, 0.6866, 0.0615], ["Se", 0.3751, 0.3538, 0.0011], ["Se", 0.3742, 0.3526, 0.122], ["Mo", 0.8744, 0.0203, 0.0612], ["Se", 0.5399, 0.6871, 0.0024], ["Se", 0.5413, 0.6865, 0.122], ["Mo", 0.7068, 0.1857, 0.0611], ["Se", 0.3757, 0.8548, 0.0014], ["Se", 0.3746, 0.8541, 0.1223], ["Mo", 0.8762, 0.5206, 0.0615], ["Se", 0.5404, 0.1867, 0.001], ["Se", 0.5411, 0.1864, 0.1219], ["Mo", 0.0418, 0.8546, 0.0609], ["Se", 0.7092, 0.5195, 0.0016], ["Se", 0.7091, 0.5202, 0.122], ["Mo", 0.0413, 0.3527, 0.0608], ["Se", 0.7071, 0.0195, 0.0009], ["Se", 0.7087, 0.0209, 0.1221], ["O", 0.0636, 0.1639, 0.3421], ["O", 0.2003, 0.5274, 0.7836], ["O", 0.8952, 0.122, 0.4424], ["Ta", 0.3249, 0.338, 0.4694], ["O", 0.2149, 0.6802, 0.3626], ["O", 0.2522, 0.7271, 0.8924], ["O", 0.904, 0.2823, 0.2487], ["O", 0.763, 0.732, 0.4526], ["Ta", 0.6652, 0.3542, 0.4848], ["Ta", 0.9116, 0.7135, 0.4701], ["Ta", 0.3729, 0.5635, 0.7753], ["O", 0.6022, 0.8989, 0.7102], ["O", 0.7021, 0.8251, 0.8355], ["Ta", 0.023, 0.4731, 0.2629], ["Ta", 0.9707, 0.2225, 0.5118], ["Ta", 0.9643, 0.1507, 0.7445], ["O", 0.4473, 0.7957, 0.4247], ["O", 0.0164, 0.3038, 0.5748], ["O", 0.5764, 0.3992, 0.7912], ["O", 0.8944, 0.0131, 0.2794], ["O", 0.9623, 0.9399, 0.8528], ["O", 0.5252, 0.8538, 0.6134], ["O", 0.3702, 0.5204, 0.4513], ["O", 0.3575, 0.1351, 0.8028], ["O", 0.8111, 0.1703, 0.3455], ["O", 0.2104, 0.0025, 0.6757], ["Ta", 0.0858, 0.393, 0.635], ["O", 0.9785, 0.0183, 0.707], ["O", 0.4472, 0.0325, 0.7184], ["Ta", 0.426, 0.3131, 0.8349], ["O", 0.8454, 0.7314, 0.7282], ["Ta", 0.1881, 0.9823, 0.4392], ["O", 0.1219, 0.9723, 0.3767], ["O", 0.0999, 0.3714, 0.3018], ["Ta", 0.5605, 0.1169, 0.558], ["O", 0.8451, 0.4885, 0.7438], ["O", 0.2105, 0.8442, 0.6047], ["O", 0.9905, 0.9357, 0.458], ["Ta", 0.4815, 0.9152, 0.6698], ["O", 0.3566, 0.9859, 0.4282], ["O", 0.6743, 0.9054, 0.4813], ["O", 0.5143, 0.3703, 0.4743], ["O", 0.3281, 0.5294, 0.3554], ["O", 0.9457, 0.6517, 0.4082], ["O", 0.9523, 0.3154, 0.7692], ["O", 0.6989, 0.0712, 0.5633], ["O", 0.2, 0.5944, 0.2422], ["O", 0.3843, 0.4517, 0.8234], ["O", 0.9988, 0.5227, 0.8921], ["Ta", 0.3779, 0.5379, 0.5809], ["Ta", 0.0209, 0.4953, 0.7565], ["O", 0.9324, 0.7737, 0.5386], ["O", 0.0607, 0.6448, 0.8013], ["O", 0.2487, 0.3772, 0.6346], ["O", 0.8139, 0.533, 0.4924], ["O", 0.1352, 0.9533, 0.7621], ["Ta", 0.4995, 0.9677, 0.4522], ["Ta", 0.3185, 0.0777, 0.734], ["O", 0.4743, 0.9248, 0.5214], ["O", 0.9421, 0.8482, 0.6366], ["O", 0.9316, 0.0491, 0.5322], ["O", 0.3828, 0.2368, 0.6282], ["Ta", 0.8287, 0.9257, 0.4388], ["Ta", 0.1392, 0.0358, 0.8302], ["O", 0.5058, 0.5388, 0.622], ["O", 0.655, 0.3066, 0.5541], ["O", 0.746, 0.8439, 0.5783], ["Ta", 0.9317, 0.1841, 0.2999], ["Ta", 0.6408, 0.8323, 0.7725], ["O", 0.7237, 0.3329, 0.421], ["O", 0.248, 0.1919, 0.8673], ["O", 0.9967, 0.2533, 0.6806], ["O", 0.3548, 0.2508, 0.7208], ["O", 0.1343, 0.3008, 0.4821], ["O", 0.7999, 0.0225, 0.7694], ["O", 0.3185, 0.7637, 0.6819], ["O", 0.8574, 0.2876, 0.4859], ["O", 0.9427, 0.7208, 0.8948], ["O", 0.4575, 0.7567, 0.7893], ["O", 0.6671, 0.6419, 0.9075], ["Ta", 0.0881, 0.7037, 0.8659], ["O", 0.3291, 0.3119, 0.2944], ["Ta", 0.1519, 0.6864, 0.6417], ["O", 0.4772, 0.685, 0.5399], ["O", 0.0151, 0.5186, 0.6166], ["O", 0.4829, 0.0575, 0.624], ["O", 0.6436, 0.0619, 0.4107], ["Ta", 0.0043, 0.8652, 0.7013], ["Ta", 0.282, 0.048, 0.605], ["O", 0.1026, 0.517, 0.6959], ["Ta", 0.0437, 0.5711, 0.3858], ["Ta", 0.4171, 0.3866, 0.6682], ["O", 0.0634, 0.7316, 0.6891], ["O", 0.1512, 0.0365, 0.2795], ["Ta", 0.714, 0.5417, 0.7502], ["Ta", 0.8117, 0.7531, 0.8638], ["O", 0.5263, 0.3546, 0.892], ["Ta", 0.8149, 0.2317, 0.4148], ["O", 0.9768, 0.3814, 0.3912], ["O", 0.1283, 0.043, 0.5818], ["O", 0.9355, 0.7815, 0.305], ["O", 0.0937, 0.1592, 0.7869], ["Ta", 0.9362, 0.9092, 0.5737], ["O", 0.5983, 0.4634, 0.6956], ["Ta", 0.24, 0.3393, 0.3398], ["O", 0.6016, 0.6578, 0.7568], ["O", 0.9735, 0.5321, 0.318], ["O", 0.5754, 0.1522, 0.4849], ["Ta", 0.0032, 0.9602, 0.3216], ["O", 0.2505, 0.5838, 0.6089], ["O", 0.1148, 0.8163, 0.4714], ["O", 0.3391, 0.3983, 0.5385], ["O", 0.2497, 0.1418, 0.4747], ["O", 0.8499, 0.9202, 0.3735], ["O", 0.2962, 0.3024, 0.4006], ["O", 0.7843, 0.6371, 0.8146], ["O", 0.9342, 0.5245, 0.2181], ["Ta", 0.614, 0.8723, 0.5494], ["O", 0.3633, 0.4852, 0.7162], ["Ta", 0.3156, 0.6189, 0.4116], ["O", 0.1708, 0.899, 0.8548], ["O", 0.3745, 0.0813, 0.5469], ["O", 0.1512, 0.5682, 0.4429], ["H", 0.2279, 0.1286, 0.2785], ["H", 0.2816, 0.6091, 0.2578], ["H", 0.9201, 0.6909, 0.3036], ["H", 0.8544, 0.4851, 0.1983], ["H", 0.9192, 0.4778, 0.9117], ["H", 0.6, 0.6615, 0.92], ["H", 0.2468, 0.6541, 0.9117], ["H", 0.5897, 0.4483, 0.9007]]}, "definitions": "The barrier for holes is the channel's valence edge less the insulator's, and that for electrons is the insulator's conduction edge less the channel's. By our own rule, the glass's valence edge passes over one filled level for every 20 anions, which in oxides usually puts it 0.2 to 0.7 eV under the highest, and with nitrogen can put it further. Its conduction edge passes over up to as many empty levels that are spread over fewer than ten atoms.", "run_times": ["r²SCAN and HSE06 on the channel in our DFT code, 2 runs (3 to 12 atoms): 10 to 58 s each on 16 vCPUs (AMD EPYC).", "melt, quench and vibrations of the glass with PET-MAD, 6 runs (98 atoms): 900 to 1,981 s each on 4 vCPUs (AMD EPYC, Intel Xeon).", "r²SCAN relaxation of the glass in our DFT code, 6 runs (98 atoms): 135 to 507 s each on 16 vCPUs (AMD EPYC, Intel Xeon).", "levels of the glass in our DFT code, once with HSE06 and twice with dielectric-dependent PBE0, 6 runs (98 atoms): 205 to 414 s each on 16 vCPUs (AMD EPYC).", "melt and quench of the film with PET-MAD, 16 runs (131 atoms): 1,099 to 2,170 s each on 4 vCPUs (AMD EPYC, Intel Xeon).", "relaxation of the sheet on the film with PET-MAD and D3, 16 runs (167 atoms): 329 to 909 s each on 4 vCPUs (AMD EPYC, Intel Xeon).", "r²SCAN+rVV10 relaxation of the stack in our DFT code, 16 runs (167 atoms): 90 to 178 s each on 16 vCPUs (AMD EPYC)."]}